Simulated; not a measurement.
{"formula": "Sc3MnPt4", "space_group": "P4/mmm", "property": "magnetic ground state among collinear orders", "method": {"name": "r²SCAN", "program": "dft", "known_error": "On metals of V to Ni other than oxides and halides in our tests, it told rightly whether a magnet has a net moment or is an antiferromagnet in 82 of 96, made strong magnets' net moments 14% too large on average, and gave moments to 13 of 22 that have no magnetic order. Its competing phases and elements may have used any of our builds. Put on one zero, their energies agreed within 0.13 meV per atom in nine of ten, but about one magnetic run in fifty ended in another state."}, "notes": ["The moments are spins alone, and a site's is that within a sphere whose radius is about 0.4 of its atom's shortest bond.", "A label such as Sc2 counts that element's sites, in the structure's order.", "The values with spin–orbit coupling rest on a further run, with no atom moved and the spins started along c. All the others leave it out.", "Plain r²SCAN's moments in the antiferromagnetic metals that we tested were about right where the measured ones are large, but 1 to 2 μB too high where those are about 2 μB or less. Plain r²SCAN also gives moments, small or large, to many metals that have no magnetic order."], "caution": "Some of these results are doubtful; see the notes after them.", "structure": {"cell": {"a": 3.291, "c": 12.588}, "sites": [["Sc", "1a", 0, 0, 0], ["Sc", "2g", 0, 0, 0.2601], ["Mn", "1b", 0, 0, 0.5], ["Pt", "2h", 0.5, 0.5, 0.1296], ["Pt", "2h", 0.5, 0.5, 0.3842]], "relaxed_in": "r²SCAN", "starting_structure": "a calculated one from the Alexandria database"}, "values": {"magnetic_order": "antiferromagnetic", "kind_of_order_is_decided_in_this_method": true, "net_moment_μB_per_formula_unit": 0.0, "site_moments_μB": {"Sc2": [0.05, -0.05], "Mn": [4.19, -4.19]}, "with_spin_orbit": {"sizes_of_spin_moments_μB": {"Mn": 4.18}}, "without_it_on_the_same_k_points": {"sizes_of_spin_moments_μB": {"Mn": 4.19}}, "list_of_orders": [{"order": "the ground state's order (spins opposed in half of the Mn–Mn pairs at 3.29 Å and half at 12.59 Å)", "energy_meV_per_magnetic_atom": -6.7}, {"order": "spins opposed in half of the Mn–Mn pairs at 3.29 Å and none at 12.59 Å", "energy_meV_per_magnetic_atom": -5.2}, {"order": "spins opposed in none of the Mn–Mn pairs at 3.29 Å and all at 12.59 Å", "energy_meV_per_magnetic_atom": -1.6}, {"order": "parallel spins", "energy_meV_per_magnetic_atom": 0}, {"order": "spins opposed in all of the Mn–Mn pairs at 3.29 Å and none at 12.59 Å", "energy_meV_per_magnetic_atom": 84}]}, "ground_state": {"method": "r²SCAN", "program": "dft", "energy_above_hull_meV_per_atom": 30}, "notes_on_the_results": {"notes": ["By their coarse meshes of k-points, the list's energies can be several meV off.", "Spins are opposed in half of the Mn–Mn pairs at 3.29 Å and in all at 4.65 Å.", "This is the lowest state found from 14 collinear starts. The list's distances and energies, per Mn, are from rougher runs with fewer k-points, on one structure close to the final one. With the two compared states relaxed and with the full k-points, this state lies 6.2 meV per Mn below parallel spins. The list leaves out further states, from +1.3 up.", "In its magnetic order, a distortion strains the crystal by up to 1.0%, which is averaged out in the structure that is given."]}}